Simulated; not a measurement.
{"formula": "FeNb2O6", "space_group": "P4_2/mnm", "property": "band gap", "method": {"name": "HSE06, without phonons or spin–orbit coupling", "program": "dft", "known_error": "In our tests on 44 magnetic insulators of 3d metals, HSE06 missed the measured gap, mostly an edge of absorption, by 0.7 eV on average, and was usually too wide."}, "notes": ["Those differ slightly, which adds to the error of any difference between the runs, and can by itself fail a check.", "Whether the gap is direct is judged in the zone of the magnetic cell, which is twice as large as the crystal's primitive cell and folds its bands.", "The remaining notes are on the crystal's structure and ground state.", "r²SCAN+U can choose the wrong magnetic order, or give one to a crystal that really has none."], "values": {"band_gap_eV": 1.83, "gap_type": "indirect, but nearly direct", "least_direct_gap_eV": 1.85, "sizes_of_the_largest_moments_within_atomic_spheres_μB": {"Fe": 3.5}}, "measured": ["Measured on FeNb2O6 (columbite, Pbcn): band gap 2.08 eV (Fe2+ to Nb5+ charge transfer).", "Measured on FeNb2O6 (columbite, Pbcn): optical gap 2.08 eV (Fe2+ to Nb5+ charge-transfer transition).", "Measured on FeNb2O6 (Pbcn): ordered moment 3.87 μB (for Fe, 4.2 K)."], "structure": {"cell": {"a": 4.776, "c": 9.175}, "sites": [["Fe", "2a", 0, 0, 0], ["Nb", "4e", 0, 0, 0.3305], ["O", "4f", 0.311, 0.311, 0], ["O", "8j", 0.2934, 0.2934, 0.3209]], "relaxed_in": "r²SCAN+U (U = 2.5 eV on Fe)", "starting_structure": "a guess, made by putting other elements into another crystal's structure, and relaxing or resizing it with learned potentials"}, "ground_state": {"method": "r²SCAN+U", "program": "dft", "energy_above_hull_meV_per_atom": 24, "band_gap_eV": 1.38, "magnetic_order": "antiferromagnetic"}, "notes_on_the_results": {"notes": ["The remaining notes are on the crystal's structure and ground state.", "The crystal lies 24 meV per atom above another structure of this formula, a measured one (COD 1008356) in space group Pbcn."]}, "run_times": {"this_property": ["HSE06 single point with band energies (36 atoms, 45 k-points, bands at 10 k-points, spin-polarised): 3.2 min on 32 vCPUs (AMD EPYC).", "PBEsol+U single point, 2 runs (36 atoms, 12 k-points, spin-polarised): 25 to 26 s each on 4 vCPUs (AMD EPYC).", "PBEsol+U search for the lowest filling of the orbitals (36 atoms, 12 k-points, spin-polarised, light settings): 2.6 min on 4 vCPUs (AMD EPYC).", "HSE06 single point with band energies (36 atoms, 45 k-points, bands at 10 k-points, spin-polarised): 13 min on 32 vCPUs (AMD EPYC).", "Together these used 9.0 vCPU-hours."]}}